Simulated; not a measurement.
{"formula": "Ba2BS6", "space_group": "P2_1/c", "property": "surface energy and band edges", "of": {"face": "(0 1 1)", "termination": "2 S (out of 3 S), with half a plane of S at 0.41 Å, BaS (out of BaBS) at 0.71 Å, B (out of BaBS) at 0.92 Å, S at 1.11 Å, half a plane of S at 1.21 Å, S (out of 3 S) at 1.67 Å and S at 2.01 Å beneath it as cut"}, "method": {"name": "r²SCAN+rVV10 on a slab", "program": "dft"}, "notes": ["The cut isn't flat, but goes round some atoms.", "The cut breaks 13.1 Ba–S (3.11 to 3.62 Å) and 1.1 S–S (2.05 Å) bonds per nm², besides 1.1 Ba–S (3.78 Å) contacts, for the two new faces together.", "The slab is bare and stoichiometric. A learned potential (PET-OMat) chose its cut and starting positions, from which r²SCAN+rVV10 relaxed it, with its middle held.", "The remaining notes are on the crystal's structure and ground state.", "The gap in r²SCAN+rVV10 is typically 20 to 30% too narrow, by our tests."], "caution": "Some of these results are doubtful; see the notes after them.", "values": {"surface_energy_J_per_m2": null, "ionisation_energy_eV": null, "electron_affinity_eV": null}, "structure": {"cell": {"a": 9.151, "b": 13.025, "c": 16.758, "beta": 115.18}, "sites": [["Ba", "4e", 0.0018, 0.2134, 0.2229], ["Ba", "4e", 0.1779, 0.0285, 0.6255], ["Ba", "4e", 0.3285, 0.5272, 0.6587], ["Ba", "4e", 0.4644, 0.2504, 0.5105], ["B", "4e", 0.2151, 0.0163, 0.4182], ["B", "4e", 0.4016, 0.2489, 0.7422], ["S", "4e", 0.0405, 0.5576, 0.7135], ["S", "4e", 0.0971, 0.0991, 0.9157], ["S", "4e", 0.1064, 0.1303, 0.4251], ["S", "4e", 0.1913, 0.6102, 0.9521], ["S", "4e", 0.2159, 0.64, 0.4791], ["S", "4e", 0.2564, 0.2172, 0.1326], ["S", "4e", 0.2929, 0.0023, 0.9592], ["S", "4e", 0.344, 0.62, 0.2975], ["S", "4e", 0.3499, 0.1621, 0.8101], ["S", "4e", 0.359, 0.0553, 0.3741], ["S", "4e", 0.3875, 0.7085, 0.2057], ["S", "4e", 0.4793, 0.5718, 0.8591]], "relaxed_in": "r²SCAN+rVV10", "starting_structure": "a measured one from the Crystallography Open Database", "slab": {"atoms": 216, "thickness_A": 29.6, "surface_cell": {"a": 9.15, "b": 20.09, "gamma": 95.8}}}, "ground_state": {"method": "r²SCAN+rVV10", "program": "dft", "energy_above_hull_meV_per_atom": 6, "magnetic_order": "none"}, "notes_on_the_results": {"notes": ["More than 3.5 Å below the face, neighbouring atoms move 0.5 Å against each other as the slab relaxes, so it may no longer be a piece of this crystal. So its figures are unreliable, and none is given as a value."], "on_the_method": {"known_error": "None applies, since it gives no value."}}, "run_times": {"this_property": ["The learned potential PET-OMat, first guess at the structure, which DFT may not use (72 atoms): 16 s on 4 vCPUs (AMD EPYC).", "The learned potential PET-OMat, screening and relaxations of candidate slabs, 6 runs: from 10 s (at most 128 atoms) to 16 min (at most 200 atoms, 10 faces) on 16 vCPUs (AMD EPYC), summing to 34 min.", "r²SCAN+rVV10 relaxation in a fixed cell, 5 runs (cell with vacuum): from 61 s (72 atoms, 4 k-points, 8 steps) to 7.3 min (144 atoms, 2 k-points, 30 steps) on 16 vCPUs (AMD EPYC), summing to 16 min.", "r²SCAN+rVV10 single point, 12 runs: from 15 s (72 atoms, 9 k-points) to 3.8 min (216 atoms, 3 k-points, cell with vacuum) on 16 vCPUs (AMD EPYC), summing to 18 min.", "r²SCAN+rVV10 single point, 2 runs (216 atoms, 18 k-points, cell with vacuum): 8.9 to 10 min each on 32 vCPUs (AMD EPYC).", "r²SCAN+rVV10 single point with band energies, 4 runs: from 16 s (72 atoms, 4 k-points, bands at 1 k-point) to 7.2 min (216 atoms, 3 k-points, bands at 10 k-points, cell with vacuum) on 16 vCPUs (AMD EPYC), summing to 12 min.", "HSE06 single point with band energies (72 atoms, 4 k-points, bands at 2 k-points): 76 s on 32 vCPUs (AMD EPYC).", "HSE06 single point (72 atoms, 2 k-points, cell with vacuum): 74 s on 16 vCPUs (AMD EPYC).", "Together these used 33 vCPU-hours.", "These runs were for 5 cuts of its faces together."]}}